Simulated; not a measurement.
{"formula": "AgAuSe", "space_group": "P2_1", "property": "band gap", "method": {"name": "HSE06, without phonons or spin–orbit coupling, but for the values that name the coupling", "program": "dft", "known_error": "In our tests on 80 compounds of Cu or Ag, HSE06 missed the measured gap by 0.35 eV on average, and was usually too narrow."}, "notes": ["HSE06's band edges were sought on its k-mesh, at points where the ground state's bands lie at or near their edges, and where its own levels pointed to a narrower gap. So a place that symmetry doesn't fix is usually taken from those bands, and is only rough.", "The change that spin–orbit coupling makes to the gap is from HSE06 made self-consistent with it.", "Coordinates of k are in the reciprocal axes of the conventional cell.", "The remaining notes are on the crystal's structure and ground state.", "r²SCAN+rVV10 puts Cu's and Ag's filled d levels too high, so such a compound's gap is typically 0.6 to 1.1 eV too narrow, and can close."], "caution": "Some of these results are doubtful; see the notes after them.", "values": {"band_gap_eV": 0.13, "gap_type": "indirect", "valence_top_at": "near k = (0.35, 0, 0.09)", "conduction_bottom_at": "Γ", "least_direct_gap_eV": 0.5, "least_direct_gap_at": "near k = (0.11, 0, 0)", "band_gap_with_spin_orbit_eV": 0.0}, "structure": {"cell": {"a": 4.4, "b": 5.656, "c": 5.519, "beta": 98.65}, "sites": [["Ag", "2a", 0.0302, 0, 0.4419], ["Au", "2a", 0.0031, 0.8611, 0.9463], ["Se", "2a", 0.3564, 0.653, 0.2759]], "relaxed_in": "r²SCAN+rVV10", "starting_structure": "a calculated one from the Alexandria database"}, "ground_state": {"method": "r²SCAN+rVV10", "program": "dft", "energy_above_hull_meV_per_atom": 59, "band_gap_eV": 0.0, "band_gap_with_spin_orbit_eV": 0.0, "magnetic_order": "none"}, "notes_on_the_results": {"notes": ["With the coupling, any gap is under 0.05 eV.", "The remaining notes are on the crystal's structure and ground state.", "Another structure of this formula, one from Alexandria in space group C2/m, lies 37 meV per atom below the crystal."]}, "run_times": {"this_property": ["HSE06 single point with band energies, 3 runs (6 atoms, 112 k-points): from 24 s (bands at 4 k-points) to 40 s (bands at 10 k-points) on 16 vCPUs (AMD EPYC), summing to 91 s.", "HSE06 single point (6 atoms, 112 k-points): 23 s on 16 vCPUs (AMD EPYC).", "HSE06+SOC single point with band energies (6 atoms, 112 k-points, bands at 2 k-points): 3.6 min on 16 vCPUs (AMD EPYC).", "Together these used 89 vCPU-minutes."]}}